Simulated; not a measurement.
{"formula": "HfZr9In2", "space_group": "P4/mmm", "property": "electric field gradients and quadrupole couplings", "method": {"name": "r²SCAN", "program": "dft", "known_error": "In our tests on 74 crystals, 83 quadrupole couplings of various elements lay typically 10% from the measured ones, and within 25% four times in five, though small ones can be far off."}, "notes": ["The gradients are for atoms at rest. Vzz is the tensor's principal value of largest size. A coupling is the size of eQVzz/h, for the isotope's tabulated quadrupole moment Q (Stone, IAEA, INDC(NDS)-0833, 2021). A site's number counts its element's sites in the structure's order.", "Spin–orbit coupling is left out, which can move the gradients at and beside Hf and In. In our tests it moved some heavy elements' by next to nothing, and Bi's in Bi₂Se₃ by over half."], "structure": {"cell": {"a": 4.49, "c": 13.499}, "sites": [["Hf", "1a", 0, 0, 0], ["Zr", "1c", 0.5, 0.5, 0], ["Zr", "2e", 0, 0.5, 0.5], ["Zr", "2h", 0.5, 0.5, 0.3379], ["Zr", "4i", 0, 0.5, 0.1669], ["In", "2g", 0, 0, 0.3343]], "relaxed_in": "r²SCAN", "starting_structure": "a calculated one from the Alexandria database"}, "values": {"sites": {"Hf": {"Vzz_1e21_V_per_m2": -10.5, "asymmetry": 0.0, "isotope": "177Hf", "quadrupole_coupling_size_MHz": 855, "highest_NQR_line_MHz": 183}, "Zr1": {"Vzz_1e21_V_per_m2": 2.37, "asymmetry": 0.0, "isotope": "91Zr", "quadrupole_coupling_size_MHz": 10.1, "highest_NQR_line_MHz": 3.03}, "Zr2": {"Vzz_1e21_V_per_m2": -3.93, "asymmetry": 0.13, "isotope": "91Zr", "quadrupole_coupling_size_MHz": 16.7, "highest_NQR_line_MHz": 5.0}, "Zr3": {"Vzz_1e21_V_per_m2": -2.42, "asymmetry": 0.0, "isotope": "91Zr", "quadrupole_coupling_size_MHz": 10.3, "highest_NQR_line_MHz": 3.1}, "Zr4": {"Vzz_1e21_V_per_m2": -1.04, "asymmetry": 0.59, "isotope": "91Zr", "quadrupole_coupling_size_MHz": 4.44, "highest_NQR_line_MHz": 1.26}, "In": {"Vzz_1e21_V_per_m2": 2.58, "asymmetry": 0.0, "Vzz_axis": "along c", "isotope": "115In", "quadrupole_coupling_size_MHz": 48.2, "highest_NQR_line_MHz": 8.04}}}, "ground_state": {"method": "r²SCAN", "program": "dft", "energy_above_hull_meV_per_atom": 30, "magnetic_order": "none"}, "notes_on_the_results": {"notes": ["By Löwdin's projections, In's p orbital along the axis of Vzz holds 0.88 electrons, and the two across it 0.92 each on average. These counts move charge from anions to cations, so they compare only between sites with like neighbours, and to about 0.03 electron. In our tests an imbalance of under 0.2 electron followed the gradient poorly.", "At Hf, Zr1, Zr2, Zr3 and Zr4, a coarser mesh of k-points may change the gradient by up to a quarter, or by 0.04 × 10²¹ V/m² where it is small."]}, "run_times": {"this_property": ["r²SCAN single point with electric field gradients (12 atoms, 726 k-points): 16 s on 16 vCPUs (AMD EPYC).", "r²SCAN single point with electric field gradients (12 atoms, 324 k-points): 25 s on 4 vCPUs (AMD EPYC).", "r²SCAN single point (12 atoms, 324 k-points): 40 s on 4 vCPUs (AMD EPYC).", "Together these used 8.6 vCPU-minutes."]}}